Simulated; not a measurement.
{"formula": "K3PuV2O8", "space_group": "C2/m", "property": "electric field gradients and quadrupole couplings", "method": {"name": "r²SCAN+U (U = 1 eV on Pu and 1 eV on V)", "program": "dft", "known_error": "In our tests on 74 crystals, none a known magnet or with a U, 83 quadrupole couplings lay typically 10% from the measured ones, but small ones can be far off, and in four salts with nearly degenerate d orbitals Fe's Mössbauer splittings were mostly 1.6 to 3 times too large."}, "notes": ["The gradients are for atoms at rest. Vzz is the tensor's principal value of largest size. A coupling is the size of eQVzz/h, for the isotope's tabulated quadrupole moment Q (Stone, IAEA, INDC(NDS)-0833, 2021). A site's number counts its element's sites in the structure's order.", "Spin–orbit coupling is left out, which can move the gradients at and beside Pu. In our tests it moved some heavy elements' by next to nothing, and Bi's in Bi₂Se₃ by over half.", "The remaining notes are on the crystal's structure and ground state.", "With spin–orbit coupling a gap in r²SCAN+U is usually too narrow, so it needn't be nearer the real one than the gap without.", "r²SCAN+U can choose the wrong magnetic order, or give one to a crystal that really has none."], "caution": "Some of these results are doubtful; see the notes after them.", "values": {"sites": {"K1": {"Vzz_1e21_V_per_m2": 2.0, "asymmetry": 0.96, "isotope": "39K", "quadrupole_coupling_size_MHz": 2.91, "highest_NQR_line_MHz": 1.67}, "K2": {"Vzz_1e21_V_per_m2": -1.83, "asymmetry": 0.74, "isotope": "39K", "quadrupole_coupling_size_MHz": 2.67, "highest_NQR_line_MHz": 1.46}, "Pu": {"Vzz_1e21_V_per_m2": null}, "V": {"Vzz_1e21_V_per_m2": -0.81, "asymmetry": 0.4, "Vzz_axis": "at 22° to its shortest bond (to O)", "isotope": "51V", "quadrupole_coupling_size_MHz": 1.02, "highest_NQR_line_MHz": 0.215}, "O1": {"Vzz_1e21_V_per_m2": 1.96, "asymmetry": 0.74, "isotope": "17O", "quadrupole_coupling_size_MHz": 1.21, "highest_NQR_line_MHz": 0.335}, "O2": {"Vzz_1e21_V_per_m2": 0.65, "asymmetry": 0.99, "isotope": "17O", "quadrupole_coupling_size_MHz": 0.401, "highest_NQR_line_MHz": 0.106}, "O3": {"Vzz_1e21_V_per_m2": 2.07, "asymmetry": 0.66, "isotope": "17O", "quadrupole_coupling_size_MHz": 1.28, "highest_NQR_line_MHz": 0.359}}}, "structure": {"cell": {"a": 9.871, "b": 5.99, "c": 7.961, "beta": 90.65}, "sites": [["K", "2a", 0, 0, 0], ["K", "4i", 0.3099, 0, 0.2294], ["Pu", "2c", 0, 0, 0.5], ["V", "4i", 0.3473, 0, 0.7217], ["O", "4i", 0.2316, 0, 0.5593], ["O", "4i", 0.2617, 0, 0.9011], ["O", "8j", 0.0506, 0.2632, 0.2874]], "relaxed_in": "r²SCAN+U (U = 1 eV on Pu and 1 eV on V)", "starting_structure": "a calculated one from the Alexandria database"}, "ground_state": {"method": "r²SCAN+U", "program": "dft", "energy_above_hull_meV_per_atom": 8, "magnetic_order": "ferromagnetic", "kind_of_order_is_decided_in_this_method": false}, "notes_on_the_results": {"notes": ["In 10²¹ V/m², Vzz comes out as +16.7 (asymmetry 0.56) at Pu. That isn't given as a value, since the f shell may be partly filled, and this calculation can't be relied on for which of its orbitals are filled.", "By Löwdin's projections, V's d orbitals hold 3.29 electrons, and dxy + dx²−y² − (dxz + dyz)/2 − dz² is −0.06, with z along the axis of Vzz. These counts move charge from anions to cations, so they compare only between sites with like neighbours, and to about 0.03 electron. A positive imbalance makes Vzz more positive, but uneven p orbitals, which aren't counted, often outweigh it.", "The gradients are those of the magnetic state, whose order, uneven filling of the orbitals or slight distortion can give a site a gradient or an asymmetry that the structure's symmetry forbids. Where it makes a site's atoms differ, the largest is given. Vzz runs from +1.97 to +2.07 at O3. An NQR line leaves out the hyperfine field of that order, which would split it.", "Where the asymmetry is near 1, Vzz's sign and axis say little.", "The remaining notes are on the crystal's structure and ground state.", "The crystal's relaxation moved far from the starting structure.", "The crystal's relaxation began in space group P-3m1 with 14 atoms in the primitive cell, and didn't keep that symmetry.", "The ground state's moments on plutonium are the spins alone, without the orbital moments that spin–orbit coupling brings. The real moments on plutonium, and their order, may be quite different, or they may vanish.", "The magnetic order is undecided, since the lowest states are too close to rank with confidence.", "The electrons with a U may settle in several states, and this is the lowest that a search found in this cell. An order of f orbitals can distort a crystal far more here than it really does."]}, "run_times": {"this_property": ["r²SCAN+U single point with electric field gradients (14 atoms, 196 k-points, spin-polarised): 56 s on 16 vCPUs (Intel Xeon).", "r²SCAN+U single point (14 atoms, 196 k-points, spin-polarised): 65 s on 16 vCPUs (Intel Xeon).", "Together these used 32 vCPU-minutes."]}}